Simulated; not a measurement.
{"formula": "HfPdAuZn", "space_group": "F-43m", "property": "orbital make-up of the electronic states", "method": {"name": "r²SCAN, with Löwdin's projections of the states", "program": "our DFT code", "known_error": "In our tests on 61 crystals, our DFT code and VASP agreed within 0.05 eV on a centre and 1 point on a share nine times in ten, but another choice of orbitals often changes a share by 10 to 60% of itself, and typically moves a centre by 0.1 eV, or by 0.3 for an early metal's d and 0.7 for a metal's p."}, "notes": ["Our DFT code projects the states on free atoms' orbitals, made orthogonal by Löwdin's method, and our own script averages over energy, so counts and shares are approximate.", "A shell's centre is the mean energy of the middle 80% of its filled states, over all its element's atoms, and its marks are the means around their 10% and 90% points. Its count includes its share of the bonds, so a formally empty shell has one too.", "In our tests against measurement (in arXiv:1505.05245 and arXiv:2007.11150), r²SCAN put the d states of Zn and Cd 1.6 to 3.2 eV too high.", "Energies are from the Fermi level, and states are counted down to −12 eV, or −17 for Hf 5d and Zn 3d. A shell may have gaps between its marks, so its centre is a mean and needn't be a level. Weight in a distant band can pull a mark far out, and the centre too.", "Densities of states are of both spins, and are converged to about 5%, except beside narrow peaks and in dips. Those at the Fermi level are averaged over about 0.1 eV, so beside a steep edge they take in its tail.", "The rest of the states lies in shells that aren't named, such as most elements' outer s, or in no orbital, as between the atoms. Most metals' empty p shells aren't projected on, so their neighbours' counts and shares take in part of that weight.", "These states are calculated without spin–orbit coupling, which would split Au 5d and Hf 5d."], "structure": {"cell": {"a": 6.447}, "sites": [["Hf", "4a", 0, 0, 0], ["Pd", "4c", 0.25, 0.25, 0.25], ["Au", "4d", 0.75, 0.75, 0.75], ["Zn", "4b", 0.5, 0.5, 0.5]], "relaxed_in": "r²SCAN", "starting_structure": "a calculated one from the Alexandria database"}, "values": {"filled_shells": {"Hf 5d": {"electrons_per_atom": 3.2, "centre_eV": -3.05, "lower_mark_eV": -6.6, "upper_mark_eV": -0.3}, "Pd 4d": {"electrons_per_atom": 9.3, "centre_eV": -3.51, "lower_mark_eV": -5.2, "upper_mark_eV": -2.2}, "Au 5d": {"electrons_per_atom": 9.5, "centre_eV": -5.61, "lower_mark_eV": -6.8, "upper_mark_eV": -4.0}, "Zn 3d": {"electrons_per_atom": 10.0, "centre_eV": -7.54, "lower_mark_eV": -7.7, "upper_mark_eV": -6.7}}, "states_at_the_fermi_level_per_eV_per_atom": 0.49, "mean_states_per_eV_per_atom_in_ranges_from_the_fermi_level": {"−1.5 to 0 eV": 0.48, "−0.3 to 0 eV": 0.47, "0 to 0.3 eV": 0.53, "0 to 1.5 eV": 0.36}, "shares_at_the_fermi_level_percent": {"Hf 5d": 54, "Pd 4d": 13, "Au 5d": 6, "the rest": 27}, "states_at_the_fermi_level_per_eV_per_atom_of_its_element": {"Hf 5d": 1.05, "Pd 4d": 0.25, "Au 5d": 0.12, "Zn 3d": 0.007}}, "ground_state": {"method": "r²SCAN", "program": "our DFT code", "energy_above_hull_meV_per_atom": 78, "magnetic_order": "none"}, "notes_on_the_results": {"notes": ["Within 1.5 eV of the Fermi level the density of states, per eV and atom and averaged over about 0.1 eV, is highest (0.60) at the lower end of that range. Within 1.5 eV of the Fermi level it is lowest (0.24) at +1.05 eV."]}, "run_times": {"this_property": ["Our DFT code, r²SCAN single point with density of states (4 atoms, 10×10×10 k-mesh, 18×18×18 k-mesh for the density of states): 25 s on 4 vCPUs (AMD EPYC)."]}}